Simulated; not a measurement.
{"formula": "Ni5Rh6Ga", "space_group": "Immm", "property": "plasma frequency and Fermi velocity", "method": {"name": "r²SCAN", "program": "The DFT code and BoltzTraP2 26.3.1", "known_error": "In our tests on 28 metals, its plasma frequencies missed the measured ones by 13% in the median and were mostly too high, most of all in the magnets Fe and FeSn, at 1.7 and 2.6 times the measured."}, "notes": ["BoltzTraP2 interpolated the bands from 4246 irreducible k-points. The sums over the Fermi surface are at 300 K, without spin–orbit coupling. The plasma frequency is Drude's, unscreened. All electrons are taken to have one mean free path λ, which isn't calculated. Correlations that make electrons heavier are left out.", "These are the figures of the magnetic order that is given, and can change much with that order.", "The remaining notes are on the crystal's structure and ground state.", "r²SCAN can give a metal moments that are too large, or that the real one lacks, and can choose the wrong order."], "caution": "The crystal's structure or ground state is in some doubt; see the notes after the results.", "values": {"plasma_frequency_eV": 4.79, "rms_fermi_velocity_1e5_m_per_s": 3.32, "resistivity_times_mean_free_path_1e-16_ohm_m2": 9.36, "lowest_plasma_frequency_eV": 4.55, "highest_plasma_frequency_eV": 4.97, "resistivity_times_mean_free_path_along_best_axis_1e-16_ohm_m2": 8.72, "resistivity_times_mean_free_path_along_worst_axis_1e-16_ohm_m2": 10.8, "spin_polarisation_of_current_percent": 56}, "structure": {"cell": {"a": 3.769, "b": 7.093, "c": 11.354}, "sites": [["Ni", "2a", 0, 0, 0], ["Ni", "4i", 0, 0, 0.3255], ["Ni", "4j", 0.5, 0, 0.167], ["Rh", "4h", 0, 0.2518, 0.5], ["Rh", "8l", 0, 0.2502, 0.1674], ["Ga", "2d", 0.5, 0, 0.5]], "relaxed_in": "r²SCAN", "starting_structure": "a calculated one from the Alexandria database"}, "ground_state": {"method": "r²SCAN", "program": "dft", "energy_above_hull_meV_per_atom": 71, "magnetic_order": "ferromagnetic"}, "notes_on_the_results": {"notes": ["The plasma frequency is 4.97 eV along c, 4.83 along a and 4.55 along b, with a root mean square of 4.79.", "The resistivity times λ is 8.72 × 10⁻¹⁶ Ω m² along a, 8.83 along c and 10.8 along b, with a harmonic mean of 9.36.", "The mean plasma frequency is 4.23 eV for the majority spin and 2.24 eV for the minority spin, which add in squares. In these sums the two spins have 0.26 and 0.75 states per eV and atom, with root-mean-square velocities of 5.79 and 1.80 × 10⁵ m/s. With one relaxation time, the current's spin polarisation is 56%, in favour of the majority spin.", "The remaining notes are on the crystal's structure and ground state.", "The ground state leaves out spin–orbit coupling, which is strong on Rh, and can change or remove the moments, and with them the order and any gap."]}, "run_times": {"this_property": ["r²SCAN single point with band energies, 26 runs (12 atoms, 540 k-points, spin-polarised): from 24 s (bands at 221 k-points) to 1.8 min (bands at 302 k-points) on 16 vCPUs, summing to 25 min.", "BoltzTraP2, band interpolation and Boltzmann transport, 4 runs (12 atoms): from 17 s (24 bands, 98 irreducible k-points) to 43 s (25 bands, 1,513 irreducible k-points) on 4 vCPUs (Intel Xeon), summing to 1.8 min.", "BoltzTraP2, band interpolation and Boltzmann transport (12 atoms, 25 bands, 4,246 irreducible k-points): 70 s on 32 vCPUs (AMD EPYC).", "Together these used 7.4 vCPU-hours."]}}